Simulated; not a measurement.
{"formula": "Sr4SnSbO", "space_group": "Cmcm", "property": "band gap", "method": {"name": "HSE06, without phonons or spin–orbit coupling", "program": "dft", "known_error": "In our tests HSE06 left no gap in two magnets that are measured to have one of about 1 eV or more."}, "notes": ["The calculation keeps the crystal's symmetry, so it could miss a gap that needs orbitals or charges to order, or atoms to pair."], "caution": "The crystal's structure or ground state is in some doubt; see the notes after the results.", "values": {"band_gap_eV": 0.0, "sizes_of_the_largest_moments_within_atomic_spheres_μB": {"Sn": 0.28}}, "structure": {"cell": {"a": 7.089, "b": 17.127, "c": 7.068}, "sites": [["Sr", "4c", 0, 0.0805, 0.25], ["Sr", "4c", 0, 0.4137, 0.25], ["Sr", "8d", 0.25, 0.25, 0], ["Sn", "4c", 0, 0.6115, 0.25], ["Sb", "4c", 0, 0.8856, 0.25], ["O", "4c", 0, 0.2548, 0.25]], "relaxed_in": "r²SCAN+rVV10", "starting_structure": "a calculated one from the Alexandria database"}, "ground_state": {"method": "r²SCAN+rVV10", "program": "dft", "energy_above_hull_meV_per_atom": 99, "band_gap_eV": 0.0, "band_gap_with_spin_orbit_eV": 0.0, "magnetic_order": "antiferromagnetic", "kind_of_order_is_decided_in_this_method": false}, "notes_on_the_results": {"notes": ["The remaining notes are on the crystal's structure and ground state.", "The magnetic order is undecided, since the lowest states are too close to rank with confidence. DFT often gives a metal weak moments that the real one lacks, so this one's may not be real."]}, "run_times": {"this_property": ["HSE06 single point with band energies (28 atoms, 12 k-points, bands at 8 k-points, spin-polarised): 92 s on 32 vCPUs (Intel Xeon)."]}}